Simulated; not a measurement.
{"formula": "DyBi2O4I", "space_group": "P4/mmm", "property": "self-trapping of a carrier as a small polaron", "of": {"carrier": "hole"}, "method": {"name": "r²SCAN supercell at one k-point, searched from several distortions in PBEsol, with the carrier's self-interaction avoided by taking its energy from an orbital of the distorted, neutral cell and its forces from a run with a twentieth of it, and corrected for the cell's size", "program": "VASP 6.6.1, with our DFT code for the permittivities, and pydefect 0.10.1 for the correction", "known_error": "In 34 cases in oxides and halides, of which only three were free holes, it agreed with measurement on whether a carrier traps itself."}, "notes": ["The values leave out spin–orbit coupling.", "The remaining notes are on the crystal's structure and ground state.", "Dy is calculated as trivalent, with its 4f electrons held in the core, so their moment and levels are left out. Its PAW file is pslibrary's, regenerated with an added f projector that was set by agreement with VASP.", "The gap in r²SCAN is typically 20 to 30% too narrow, by our tests.", "With spin–orbit coupling a gap in r²SCAN is usually too narrow, so it needn't be nearer the real one than the gap without.", "The ground state's values with spin–orbit coupling are our DFT code's without it, plus the changes that VASP finds in r²SCAN, since our DFT code can't add it with our PAW files that hold 4f electrons in the core."], "caution": "The crystal's structure or ground state is in some doubt; see the notes after the results.", "structure": {"cell": {"a": 3.907, "c": 9.677}, "sites": [["Dy", "1a", 0, 0, 0], ["Bi", "2h", 0.5, 0.5, 0.2543], ["O", "4i", 0, 0.5, 0.1414], ["I", "1b", 0, 0, 0.5]], "relaxed_in": "r²SCAN", "starting_structure": "a measured one from the Crystallography Open Database"}, "values": {"trapping_energy_eV": 0.0}, "ground_state": {"method": "r²SCAN", "program": "our DFT code", "energy_above_hull_meV_per_atom": 0, "magnetic_order_without_4f_moments": "none"}, "notes_on_the_results": {"notes": ["The supercell has 64 atoms, and its images lie 11.1 Å apart. In that cell, at one mean-value k-point, away from Γ, VASP relaxed six starting distortions with PBEsol, and then with r²SCAN the two lowest that stayed localised and the likeliest that didn't. In r²SCAN, at that k-point, the undistorted cell's highest filled orbital is 100% on I, counting only what lies within spheres about the atoms.", "No self-trapped hole was found. Held on a pair of O that were 2.74 Å apart, it costs 0.30 eV more than a free hole at the valence-band top, and is on the verge of spreading out. So the trapping energy is given as 0. A large polaron, wider than the cell, isn't ruled out.", "A starting distortion around a single atom was calculated for I, O and Bi, and for no other element. The 4f shell of Dy is frozen, so the hole can't go into it here. If it does in the real crystal, it is trapped more deeply.", "The remaining notes are on the crystal's structure and ground state.", "The ground state's band edges weren't searched for again with spin–orbit coupling, so its gap with that may be too wide."]}, "run_times": {"this_property": ["Our DFT code, r²SCAN single point, 2 runs (8 atoms): 6 s (64 k-points) and 8 s (256 k-points) on 4 vCPUs (AMD EPYC).", "Our DFT code, r²SCAN DFPT Γ-point phonons, permittivity and Born charges with their ground state (8 atoms, 100 k-points, 400-point k-mesh for the field's response in a reduced basis, 864-point k-mesh for the sum of the electric susceptibility): 1.9 min on 16 vCPUs (AMD EPYC).", "pydefect, finite-size charge corrections, 6 runs: 2 to 4 s each on 4 vCPUs (AMD EPYC), summing to 17 s."]}}